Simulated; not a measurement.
{"property": "binding of a point defect to a dislocation", "host": "SiC", "host_structure": "zinc-blende", "dislocation": "Lomer edge dislocation", "burgers_vector": "1/2⟨110⟩, 3.08 Å long", "line": "⟨110⟩", "glide_plane": "{001}", "core": "C core", "form": "5/7 ring (rings as seen along the line)", "defect": "Si vacancy", "series": ["Substitutes for Si, and its vacancy, at the Lomer edge dislocation (C core) in 3C-SiC, by defect", "Si vacancy at the dislocations of 3C-SiC, by dislocation"], "definition": "The defect's energy in the perfect crystal less that at its best place found at the core, each over the same cell without it, so that a positive value means attraction. The defect is defined by the atoms added and removed, and may take any shape. The main value has the Fermi level at the middle of each method's own gap, and on each side the charge that HSE06 makes stable there, among those found. The cores' own bands keep their filling.", "cell": "A periodic cell of 560 atoms, 12.3 Å long along the line, has two straight dislocations of opposite sign. Each lies 15 Å from the nearest other, and the cell was strained to cancel its mean stress, except along the line. The two cores are chemically unlike. One dislocation takes the defect.", "method": "Plane-wave PAW DFT in our DFT code, at 0 K, with no vibrations or spin–orbit coupling. Every run has a cutoff of 330 eV (the middle of its fade, and below the program's default for many elements) and Gaussian smearing of 0.01 eV. r²SCAN relaxed the structures, at its own lattice. The values in HSE06 and a dielectric-dependent r²SCAN hybrid (15.3% exact exchange, which is 1/ε∞ in r²SCAN) are single points on those. Each supercell's energy follows our DFT code's search for lower electronic states, magnetic ones included. The reference is a perfect supercell of 576 atoms with the same length along the line. Forces are under 0.02 eV/Å, at the k-point (¼, ¼, ¼). Charged cells have Kumagai and Oba's correction, with r²SCAN's static permittivity (a mean of 9.8), and the two cells are aligned by the potential at the atoms farthest from the cores. A charge counts only where our own test finds its carriers bound to the defect, and not spread through the cell or along a core. A carrier that only a hybrid's own relaxation would trap is missed.", "search": "At the core the learned potential PET-MAD made 55 relaxations, from unlike sites and from random leaps. At each charge of the main search another learned potential relaxed 35 starts. In 120 more in all, a neighbour had filled the vacancy. DFT relaxed 21 structures: the lowest of those and some sites picked for their strain or bonding, and at other charges its own lowest and some with a bond opened. The perfect crystal was searched likewise, with 12 in DFT.", "known_errors": "This kind of calculation missed its small check against measurements. In Si, r²SCAN binds neutral O 44% and neutral B 90% more strongly than measured, and neutral Au 53% more weakly, though measurements average over sites. A weaker check of sites, mostly against images of nitride alloys, passed with 9 of 10: in eight cases in GaN, AlN and diamond (four from one experiment) r²SCAN puts the solute on the observed side of the core, as its size alone would, and in GaN it picks the dislocation that gathers more Al, but not the one that gathers more Mg. Binding energies in other hosts, and the charge levels, are unchecked. In 15 repeats, a cell with 1.8 times the atoms changed r²SCAN's binding by 0.025 eV (3%) on average, and by up to 0.08 eV (20%) for a charged dopant in GaAs. In 5, a longer line changed it by 0.016 eV (1%) on average. In 29 random cases, two searches from different seeds, one twice as wide and neither with exchanges of atoms, gave main values within 0.05 eV in 25. For a vacancy and an interstitial in SiC they differed by 0.6 and 0.7 eV (19 and 66%). In 6 cases the energy at some charge differed by over 0.1 eV, so the other charges and the levels are less sure. On 67 bindings in 14 semiconductors, r²SCAN in VASP differed by 0.024 eV (2%) on average, and at most by 0.18 eV (43%), for Cu in InP. That leaves out five in which VASP ended in another spin state, and those in which it gave no value. In 58 tests of r²SCAN, PBEsol and RPBE on small cells, these settings gave forces within 0.5% of those at 600 eV with the default cores.", "doubts": ["Some of these results are doubtful; see the notes after them."], "charge": {"at_the_core": 1, "in_the_perfect_crystal": 2}, "binding_energy_eV": {"r²SCAN": 2.89, "HSE06": 2.6, "dielectric-dependent r²SCAN hybrid": 2.92}, "by_charge": {"+2": {"r²SCAN at the core": "1 C + 2 Si at 1.79–1.99 Å from the defect's middle, 0.0 μB", "r²SCAN in the perfect crystal": "3 Si + 1 C at 1.93–2.36 Å from the defect's middle, 0.0 μB", "binding_eV": {"r²SCAN": 2.01, "HSE06": 1.81}}, "+1": {"r²SCAN at the core": "2 Si + 1 C at 1.76–1.95 Å from the defect's middle, 1.0 μB", "r²SCAN in the perfect crystal": "3 Si + 1 C at 1.91–2.36 Å from the defect's middle, 1.0 μB", "binding_eV": {"r²SCAN": 3.06, "HSE06": 2.92}}, "0": {"r²SCAN at the core": "2 Si + 1 C at 1.73–1.81 Å from the defect's middle, 0.0 μB", "r²SCAN in the perfect crystal": "3 Si at 1.77–1.95 Å from the defect's middle, 2.0 μB, and metastable, as freeing carriers to a band gains 0.06 eV"}, "−1": {"r²SCAN at the core": "2 Si + 1 C at 1.71–1.81 Å from the defect's middle, 1.0 μB, but not stable while the clean core is neutral, so the core itself may hold these carriers", "r²SCAN in the perfect crystal": "4 C at 2.05 Å from the defect's middle, 3.0 μB"}, "−2": {"r²SCAN at the core": "leaves electrons in a band", "r²SCAN in the perfect crystal": "4 C at 2.02–2.07 Å from the defect's middle, 2.0 μB, and metastable, as freeing carriers to a band gains 0.46 eV"}}, "charge_levels": {"about": "Transitions between the charges that count, in eV above the perfect crystal's valence edge, so with no shallow, hydrogen-like ones. HSE06 has only the charges that r²SCAN makes stable, or nearly so, in or near its gap, at the core or in the crystal. The core's are given only within the window in which the clean core stays neutral, as judged by the clean array's bands and by opening a bond to trap two carriers.", "r²SCAN": {"crystal's_gap": 1.72, "in_the_perfect_crystal": {"+2/+1": 1.03, "+1/−1": 1.5}, "window": [0.34, 1.66], "at_the_core": {"+1/0": 1.0}, "binding_eV_with_the_Fermi_level_at_the_window's_ends": [2.36, 3.39]}, "HSE06": {"crystal's_gap": 2.23, "in_the_perfect_crystal": {"+2/+1": 1.43, "+1/−1": 2.13}, "window": [0.34, 2.18], "at_the_core": {"+1/0": 1.37}, "binding_eV_with_the_Fermi_level_at_the_window's_ends": [1.83, 3.63]}}, "by_place": {"about": "r²SCAN's binding at each unlike place that it relaxed, with the charge 0 there and in the perfect crystal. A vacancy that hopped has no volume here.", "columns": ["x from the core's middle (Å)", "y", "the clean site's volume (% over the crystal's)", "nearest atoms", "binding (eV)"], "rows": [[0.8, 0.4, null, "2 Si + 1 C at 1.73–1.81 Å from the defect's middle, with 0 μB, for 2 in the crystal", 3.84], [1.3, 1.5, -6.4, "2 C at 1.33–1.49 Å from the defect's middle, with 0 μB, for 2 in the crystal", 3.04], [0.0, 2.7, null, "3 Si + 1 C at 1.35–1.84 Å from the defect's middle, with 0 μB, for 2 in the crystal", 2.29], [0.0, 2.6, null, "3 Si + 1 C at 1.12–1.85 Å from the defect's middle, with 0 μB, for 2 in the crystal", 1.73], [7.6, 5.5, 0.0, "4 C at 1.97–2.15 Å from the defect's middle, with 0 μB, for 2 in the crystal", "between the dislocations"]]}, "structures_in_r²SCAN": {"about": "Of the main states. Atoms are given in Å from the middle of the defect, with z along the line, and at the core y normal to {001}. The crystal's nearest neighbours are 1.89 Å apart.", "clean_core": {"period_ang": 3.08, "in_6.16_ang_of_line": {"rings_of_3_4_5_or_7_atoms": {"5": 4, "7": 4}, "atoms_without_their_four_usual_neighbours": {"C bonded to 1 C and 3 Si": 4}}, "shortest_and_longest_bonds_ang": {"Si–C": [1.79, 2.07], "C–C": [1.64, 1.64]}, "least_and_greatest_bond_angle_deg": [92, 129]}, "at_the_core": {"ang_from_the_core's_middle": 0.9, "side": "the extra half-plane's (compressed)", "nearest_atoms": "2 Si + 1 C at 1.76–1.95 Å from the defect's middle", "moment_added_to_the_cell_muB": 1.0, "charge_correction_eV": 0.1, "shape": "An atom of the other element has filled the vacancy, which leaves an antisite and a vacancy of that element.", "atoms": ["Si 1.23 -1.26 0.13", "Si 0.52 0.86 1.51", "C -1.95 0.00 0.01", "C 0.47 1.31 -1.95", "C -0.66 2.12 -1.56", "C -0.77 2.14 1.47", "Si -2.07 0.97 -1.53", "Si -2.12 0.98 1.55", "C 0.08 0.20 -2.93", "C 0.92 -2.40 -1.46", "C 3.01 -0.37 0.00", "C 1.82 1.87 -1.63", "C -0.02 -0.04 3.11", "C 0.96 -2.52 1.58", "C 2.02 1.94 1.51", "Si -0.77 3.16 -0.02", "Si -2.93 -1.49 0.01"]}, "in_the_perfect_crystal": {"nearest_atoms": "3 Si + 1 C at 1.93–2.36 Å from the defect's middle", "moment_added_to_the_cell_muB": 0.0, "charge_correction_eV": 0.38, "shape": "An atom of the other element has filled the vacancy, which leaves an antisite and a vacancy of that element.", "atoms": ["Si -0.06 -1.93 0.00", "Si -0.96 0.61 1.56", "Si -0.96 0.62 -1.57", "C 2.23 0.79 0.00", "C 1.85 2.27 0.00", "C 2.61 0.11 1.32", "C 2.61 0.11 -1.32", "C 0.88 -2.46 -1.52", "C -0.87 2.47 1.51", "C 0.88 -2.46 1.52", "C -0.87 2.48 -1.51", "C 0.01 0.00 -3.04", "C 0.01 0.00 3.04", "C -2.69 -0.02 -1.53", "C -1.81 -2.51 0.00", "C -2.69 -0.02 1.53"]}}, "notes_on_the_results": {"doubts": ["So whatever happens over about 5 Å from a core may owe more to the cell than to a lone dislocation."]}, "run_times": ["r²SCAN relaxation of the host alone in the dipole's cell, with a search for lower electronic states, in our DFT code (560 atoms): 261 s on 16 vCPUs (AMD EPYC).", "a search of a defect's sites and shapes, with the learned potential PET-MAD, 2 runs (560 to 576 atoms): 143 to 285 s each on 16 vCPUs (Intel Xeon).", "r²SCAN relaxation of the defect in the dipole's cell, with a search for lower electronic states, in our DFT code, 21 runs (559 atoms): 19 to 72 s each on one H100.", "relaxations with a learned potential, and not DFT, 20 runs (559 to 575 atoms): 5 to 13 s each on one shared H100.", "HSE06 single point of the defect in the dipole's cell, with a search for lower electronic states, in our DFT code, 4 runs (559 atoms): 30 to 39 s each on one H100.", "HSE06 single point of the host alone in the dipole's cell, with a search for lower electronic states, in our DFT code (560 atoms): 32 s on one H100.", "r²SCAN relaxation of carriers that the clean core traps, in the dipole's cell, with a search for lower electronic states, in our DFT code, 2 runs (560 atoms): 290 to 336 s each on 16 vCPUs (AMD EPYC).", "dielectric-dependent r²SCAN hybrid single point of the defect in the dipole's cell, with a search for lower electronic states, in our DFT code (559 atoms): 46 s on one H100.", "dielectric-dependent r²SCAN hybrid single point of the host alone in the dipole's cell, with a search for lower electronic states, in our DFT code (560 atoms): 39 s on one H200.", "r²SCAN relaxation of the host alone in the perfect supercell, with a search for lower electronic states, in our DFT code (576 atoms): 245 s on 16 vCPUs (AMD EPYC).", "r²SCAN relaxation of the defect in the perfect supercell, with a search for lower electronic states, in our DFT code, 12 runs (575 atoms): 275 to 2,674 s each on 16 vCPUs (AMD EPYC).", "HSE06 single point of the defect in the perfect supercell, with a search for lower electronic states, in our DFT code, 3 runs (575 atoms): 26 to 40 s each on one H200.", "HSE06 single point of the host alone in the perfect supercell, with a search for lower electronic states, in our DFT code (576 atoms): 29 s on one H200.", "dielectric-dependent r²SCAN hybrid single point of the defect in the perfect supercell, with a search for lower electronic states, in our DFT code (575 atoms): 36 s on one H200.", "dielectric-dependent r²SCAN hybrid single point of the host alone in the perfect supercell, with a search for lower electronic states, in our DFT code (576 atoms): 36 s on one H200."]}